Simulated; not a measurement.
{"formula": "Hf2RhGa2", "space_group": "C2/m", "property": "electric field gradients and quadrupole couplings", "method": {"name": "r²SCAN", "program": "dft", "known_error": "In our tests on 74 crystals, 83 quadrupole couplings of various elements lay typically 10% from the measured ones, and within 25% four times in five, though small ones can be far off."}, "notes": ["The gradients are for atoms at rest. Vzz is the tensor's principal value of largest size. A coupling is the size of eQVzz/h, for the isotope's tabulated quadrupole moment Q (Stone, IAEA, INDC(NDS)-0833, 2021). A site's number counts its element's sites in the structure's order.", "Spin–orbit coupling is left out, which can move the gradients at and beside Hf. In our tests it moved some heavy elements' by next to nothing, and Bi's in Bi₂Se₃ by over half."], "caution": "Some of these results are doubtful; see the notes after them.", "structure": {"cell": {"a": 10.095, "b": 3.985, "c": 9.707, "beta": 115.61}, "sites": [["Hf", "4i", 0.0051, 0, 0.1775], ["Hf", "4i", 0.1832, 0, 0.6205], ["Rh", "4i", 0.2863, 0, 0.1686], ["Ga", "4i", 0.3625, 0, 0.9482], ["Ga", "4i", 0.4603, 0, 0.608]], "relaxed_in": "r²SCAN", "starting_structure": "a calculated one from the Alexandria database"}, "values": {"sites": {"Hf1": {"Vzz_1e21_V_per_m2": -14.8, "asymmetry": 0.55, "isotope": "177Hf", "quadrupole_coupling_size_MHz": 1210, "highest_NQR_line_MHz": 251}, "Hf2": {"Vzz_1e21_V_per_m2": -7.21, "asymmetry": 0.14, "isotope": "177Hf", "quadrupole_coupling_size_MHz": 588, "highest_NQR_line_MHz": 126}, "Rh": {"Vzz_1e21_V_per_m2": 7.35, "asymmetry": 0.42}, "Ga1": {"Vzz_1e21_V_per_m2": -4.67, "asymmetry": 0.68, "Vzz_axis": "along b", "isotope": "69Ga", "quadrupole_coupling_size_MHz": 19.3, "highest_NQR_line_MHz": 10.4}, "Ga2": {"Vzz_1e21_V_per_m2": 2.53, "asymmetry": 0.51, "Vzz_axis": "towards a neighbouring Ga", "isotope": "69Ga", "quadrupole_coupling_size_MHz": 10.5, "highest_NQR_line_MHz": 5.45}}}, "ground_state": {"method": "r²SCAN", "program": "dft", "energy_above_hull_meV_per_atom": 66, "magnetic_order": "none"}, "notes_on_the_results": {"notes": ["By Löwdin's projections, Ga1's p orbital along the axis of Vzz holds 0.89 electrons, and the two across it 0.81 each on average; Ga2's p orbital along the axis of Vzz holds 0.80 electrons, and the two across it 0.92 each on average. These counts move charge from anions to cations, so they compare only between sites with like neighbours, and to about 0.03 electron. In our tests an imbalance of under 0.2 electron followed the gradient poorly.", "At Hf1, Hf2 and Rh, a coarser mesh of k-points may change the gradient by up to a quarter, or by 0.04 × 10²¹ V/m² where it is small."]}, "run_times": {"this_property": ["r²SCAN single point with electric field gradients, 2 runs (10 atoms): 58 s (1,152 k-points) and 97 s (2,688 k-points) on 16 vCPUs (Intel Xeon).", "r²SCAN single point (10 atoms, 540 k-points): 19 s on 16 vCPUs (Intel Xeon).", "Together these used 46 vCPU-minutes."]}}